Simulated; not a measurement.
{"material": "amorphous Ti₀.₉Sn₀.₁O₁.₇₁N₀.₁₉ on GaN", "family": "amorphous insulators on GaN and silicon carbide", "design": {"channel": "GaN", "host": "Ti", "guest": "Sn", "share": 0.1, "nitrogen": 0.1}, "what": "one periodic stack of amorphous Ti₀.₉Sn₀.₁O₁.₇₁N₀.₁₉ and GaN(0001), with two interfaces", "formula": "Ga120Sn4Ti35H18N128O75", "method": "Quenched from the melt with the learned potential PET-MAD, and partly relaxed in r²SCAN with the channel's inner planes held. The barriers use this stack's line-up, HSE06 edges for the channel, and dielectric-dependent PBE0 edges for the vibrating glass. The channel is two mirrored halves, whose backs are capped with hydrogen and face each other across a gap.", "check_against_measurements": {"summary": "Barriers for holes were compared with 18 photoemission values from three groups, mostly of simple oxides on GaN. A change of insulator within one group's values was 0.63 eV off, against 1.03 eV for predicting no change, but among the metal oxides alone it was hardly better than predicting no change. Barriers for electrons failed the same check (1.6 eV off, no better than no change), and oxynitrides, the interface's own dipole and the other properties are unchecked.", "properties": {"barrier for holes": {"bar": "missed, with an error in a change of 0.63 eV, where 0.5 was allowed and predicting no change gives 1.03", "least_change_taken_as_resolved": "0.65 eV"}}, "failed": {"barrier for electrons": "an error in a change of 1.63 eV, against a bar of 0.50 and 1.60 for predicting no change"}}, "known_limit": "Against 12 measured cases on GaN and SiC, ten of this method's conduction edges were within about 0.8 eV, as often high as low. MgO's was about 3 eV too low, and that of an oxide of Al and Ti 1.5 eV too high. So a change in the barrier for electrons between insulators was no better than predicting none.", "caveats": ["By our own rule, a cell is partly crystallised if its cations' strongest Bragg peak is over half a perfect crystal's. Glassy ones have 0.15 to 0.4 of it, and some lie between.", "The hybrid's gaps of these glasses can miss those of real films by about 2 eV either way. Silica's is 9.9 eV against a measured 8.9 (Afanas'ev and Stesmans, 2000), and MgO's barriers on GaN are 2.3 eV for holes and 0.1 for electrons, against a measured 1.2 and 2.8 (Supardan and colleagues, 2019)."], "against_photoemission": "This very pair wasn't compared. In the check's TiO₂ on GaN, the insulator's conduction edge over the channel's valence edge is 0.53 eV above one group's measured value, and the barrier for holes is 0.34 eV above one group's measured value. Nitrogen moves the valence edge, and this design may miss by another amount.", "quench_ps": 14.7, "partly_crystallised": false, "strongest_bragg_peak_of_the_cations": 0.215, "barriers_ev": {"electrons": 0.326, "holes": 0.327}, "r2scan_gap_at_one_k_point_ev": 2.009, "largest_force_left_ev_angstrom": 0.288, "structure_from_learned_potential": {"lattice_angstrom": [[9.567, 5.524, 0.0], [-9.567, 5.524, 0.0], [0.0, 0.0, 46.061]], "sites_fractional": [["Ga", 0.0031, 0.5032, 0.6086], ["Ga", 0.1635, 0.8332, 0.6094], ["Ga", 0.0002, 0.0075, 0.6084], ["Ga", 0.1685, 0.3411, 0.6091], ["Ga", 0.3355, 0.6711, 0.6096], ["Ga", 0.3317, 0.1686, 0.6074], ["Ga", 0.5027, 0.5096, 0.6091], ["Ga", 0.6701, 0.8424, 0.6097], ["Ga", 0.4992, 0.0033, 0.6107], ["Ga", 0.6654, 0.3338, 0.608], ["Ga", 0.834, 0.6716, 0.6098], ["Ga", 0.8344, 0.1719, 0.608], ["N", 0.1683, 0.6699, 0.5948], ["N", 0.3307, 0.9997, 0.5955], ["N", 0.1674, 0.1727, 0.5946], ["N", 0.3361, 0.5056, 0.5947], ["N", 0.5014, 0.8382, 0.5956], ["N", 0.5, 0.3391, 0.5958], ["N", 0.6711, 0.6751, 0.595], ["N", 0.8341, 0.0056, 0.5943], ["N", 0.6647, 0.1668, 0.5945], ["N", 0.834, 0.5037, 0.596], ["N", 0.999, 0.8388, 0.5956], ["N", 0.001, 0.3375, 0.5945], ["Ga", 0.1674, 0.6671, 0.5528], ["Ga", 0.3332, 0.9993, 0.553], ["Ga", 0.1665, 0.1676, 0.5526], ["Ga", 0.3338, 0.5009, 0.5528], ["Ga", 0.5003, 0.834, 0.5533], ["Ga", 0.5001, 0.3346, 0.5529], ["Ga", 0.6676, 0.6682, 0.5529], ["Ga", 0.8331, 0.0003, 0.5525], ["Ga", 0.666, 0.1658, 0.5526], ["Ga", 0.8337, 0.5008, 0.5531], ["Ga", 0.9998, 0.834, 0.553], ["Ga", 0.0003, 0.3338, 0.5525], ["N", 0.0, 0.5, 0.5389], ["N", 0.1667, 0.8333, 0.5389], ["N", 0.0, 0.0, 0.5389], ["N", 0.1667, 0.3333, 0.5389], ["N", 0.3333, 0.6667, 0.5389], ["N", 0.3333, 0.1667, 0.5389], ["N", 0.5, 0.5, 0.5389], ["N", 0.6667, 0.8333, 0.5389], ["N", 0.5, 0.0, 0.5389], ["N", 0.6667, 0.3333, 0.5389], ["N", 0.8333, 0.6667, 0.5389], ["N", 0.8333, 0.1667, 0.5389], ["Ga", 0.0, 0.5, 0.4964], ["Ga", 0.1667, 0.8333, 0.4964], ["Ga", 0.0, 0.0, 0.4964], ["Ga", 0.1667, 0.3333, 0.4964], ["Ga", 0.3333, 0.6667, 0.4964], ["Ga", 0.3333, 0.1667, 0.4964], ["Ga", 0.5, 0.5, 0.4964], ["Ga", 0.6667, 0.8333, 0.4964], ["Ga", 0.5, 0.0, 0.4964], ["Ga", 0.6667, 0.3333, 0.4964], ["Ga", 0.8333, 0.6667, 0.4964], ["Ga", 0.8333, 0.1667, 0.4964], ["N", 0.1667, 0.6667, 0.4825], ["N", 0.3333, 1.0, 0.4825], ["N", 0.1667, 0.1667, 0.4825], ["N", 0.3333, 0.5, 0.4825], ["N", 0.5, 0.8333, 0.4825], ["N", 0.5, 0.3333, 0.4825], ["N", 0.6667, 0.6667, 0.4825], ["N", 0.8333, 1.0, 0.4825], ["N", 0.6667, 0.1667, 0.4825], ["N", 0.8333, 0.5, 0.4825], ["N", 0.0, 0.8333, 0.4825], ["N", 1.0, 0.3333, 0.4825], ["Ga", 0.1667, 0.6667, 0.44], ["Ga", 0.3333, 1.0, 0.44], ["Ga", 0.1667, 0.1667, 0.44], ["Ga", 0.3333, 0.5, 0.44], ["Ga", 0.5, 0.8333, 0.44], ["Ga", 0.5, 0.3333, 0.44], ["Ga", 0.6667, 0.6667, 0.44], ["Ga", 0.8333, 1.0, 0.44], ["Ga", 0.6667, 0.1667, 0.44], ["Ga", 0.8333, 0.5, 0.44], ["Ga", 0.0, 0.8333, 0.44], ["Ga", 1.0, 0.3333, 0.44], ["N", 0.0, 0.5, 0.4261], ["N", 0.1667, 0.8333, 0.4261], ["N", 0.0, 0.0, 0.4261], ["N", 0.1667, 0.3333, 0.4261], ["N", 0.3333, 0.6667, 0.4261], ["N", 0.3333, 0.1667, 0.4261], ["N", 0.5, 0.5, 0.4261], ["N", 0.6667, 0.8333, 0.4261], ["N", 0.5, 0.0, 0.4261], ["N", 0.6667, 0.3333, 0.4261], ["N", 0.8333, 0.6667, 0.4261], ["N", 0.8333, 0.1667, 0.4261], ["Ga", 0.0, 0.5, 0.3836], ["Ga", 0.1667, 0.8333, 0.3836], ["Ga", 0.0, 0.0, 0.3836], ["Ga", 0.1667, 0.3333, 0.3836], ["Ga", 0.3333, 0.6667, 0.3836], ["Ga", 0.3333, 0.1667, 0.3836], ["Ga", 0.5, 0.5, 0.3836], ["Ga", 0.6667, 0.8333, 0.3836], ["Ga", 0.5, 0.0, 0.3836], ["Ga", 0.6667, 0.3333, 0.3836], ["Ga", 0.8333, 0.6667, 0.3836], ["Ga", 0.8333, 0.1667, 0.3836], ["N", 0.1667, 0.6667, 0.3697], ["N", 0.3333, 1.0, 0.3697], ["N", 0.1667, 0.1667, 0.3697], ["N", 0.3333, 0.5, 0.3697], ["N", 0.5, 0.8333, 0.3697], ["N", 0.5, 0.3333, 0.3697], ["N", 0.6667, 0.6667, 0.3697], ["N", 0.8333, 1.0, 0.3697], ["N", 0.6667, 0.1667, 0.3697], ["N", 0.8333, 0.5, 0.3697], ["N", 0.0, 0.8333, 0.3697], ["N", 1.0, 0.3333, 0.3697], ["H", 0.3333, 1.0, 0.3476], ["H", 0.1667, 0.1667, 0.3476], ["H", 0.3333, 0.5, 0.3476], ["H", 0.5, 0.8333, 0.3476], ["H", 0.6667, 0.6667, 0.3476], ["H", 0.6667, 0.1667, 0.3476], ["H", 0.8333, 0.5, 0.3476], ["H", 0.0, 0.8333, 0.3476], ["H", 1.0, 0.3333, 0.3476], ["Ga", 0.9966, 0.4978, 0.002], ["Ga", 0.1684, 0.8314, 0.0006], ["Ga", 0.9949, 0.9973, 0.9996], ["Ga", 0.1617, 0.3295, 0.999], ["Ga", 0.3282, 0.6608, 0.0007], ["Ga", 0.331, 0.1654, 0.0025], ["Ga", 0.4934, 0.4976, 0.0006], ["Ga", 0.6661, 0.8295, 0.9979], ["Ga", 0.5002, 0.0043, 0.9971], ["Ga", 0.6632, 0.3372, 0.0008], ["Ga", 0.8335, 0.665, 0.0024], ["Ga", 0.8303, 0.166, 0.0005], ["N", 0.1636, 0.6635, 0.0151], ["N", 0.3344, 0.9989, 0.014], ["N", 0.1614, 0.1634, 0.0136], ["N", 0.327, 0.4947, 0.0149], ["N", 0.4988, 0.8335, 0.011], ["N", 0.4973, 0.3339, 0.0153], ["N", 0.6632, 0.6632, 0.0138], ["N", 0.8283, 0.9971, 0.0138], ["N", 0.6643, 0.1691, 0.0132], ["N", 0.8311, 0.4983, 0.0154], ["N", 0.0021, 0.8352, 0.0138], ["N", 0.9978, 0.3313, 0.014], ["Ga", 0.1665, 0.6663, 0.0569], ["Ga", 0.3342, 0.9996, 0.0563], ["Ga", 0.1657, 0.1665, 0.0562], ["Ga", 0.3323, 0.4989, 0.0566], ["Ga", 0.5004, 0.834, 0.0551], ["Ga", 0.5002, 0.334, 0.057], ["Ga", 0.6657, 0.6663, 0.0563], ["Ga", 0.8325, 0.9992, 0.0561], ["Ga", 0.666, 0.1668, 0.0559], ["Ga", 0.833, 0.4995, 0.0572], ["Ga", 0.0011, 0.8344, 0.0564], ["Ga", 0.0002, 0.333, 0.0564], ["N", 0.0, 0.5, 0.0703], ["N", 0.1667, 0.8333, 0.0703], ["N", 0.0, 0.0, 0.0703], ["N", 0.1667, 0.3333, 0.0703], ["N", 0.3333, 0.6667, 0.0703], ["N", 0.3333, 0.1667, 0.0703], ["N", 0.5, 0.5, 0.0703], ["N", 0.6667, 0.8333, 0.0703], ["N", 0.5, 0.0, 0.0703], ["N", 0.6667, 0.3333, 0.0703], ["N", 0.8333, 0.6667, 0.0703], ["N", 0.8333, 0.1667, 0.0703], ["Ga", 0.0, 0.5, 0.1128], ["Ga", 0.1667, 0.8333, 0.1128], ["Ga", 0.0, 0.0, 0.1128], ["Ga", 0.1667, 0.3333, 0.1128], ["Ga", 0.3333, 0.6667, 0.1128], ["Ga", 0.3333, 0.1667, 0.1128], ["Ga", 0.5, 0.5, 0.1128], ["Ga", 0.6667, 0.8333, 0.1128], ["Ga", 0.5, 0.0, 0.1128], ["Ga", 0.6667, 0.3333, 0.1128], ["Ga", 0.8333, 0.6667, 0.1128], ["Ga", 0.8333, 0.1667, 0.1128], ["N", 0.1667, 0.6667, 0.1267], ["N", 0.3333, 1.0, 0.1267], ["N", 0.1667, 0.1667, 0.1267], ["N", 0.3333, 0.5, 0.1267], ["N", 0.5, 0.8333, 0.1267], ["N", 0.5, 0.3333, 0.1267], ["N", 0.6667, 0.6667, 0.1267], ["N", 0.8333, 1.0, 0.1267], ["N", 0.6667, 0.1667, 0.1267], ["N", 0.8333, 0.5, 0.1267], ["N", 0.0, 0.8333, 0.1267], ["N", 1.0, 0.3333, 0.1267], ["Ga", 0.1667, 0.6667, 0.1692], ["Ga", 0.3333, 1.0, 0.1692], ["Ga", 0.1667, 0.1667, 0.1692], ["Ga", 0.3333, 0.5, 0.1692], ["Ga", 0.5, 0.8333, 0.1692], ["Ga", 0.5, 0.3333, 0.1692], ["Ga", 0.6667, 0.6667, 0.1692], ["Ga", 0.8333, 1.0, 0.1692], ["Ga", 0.6667, 0.1667, 0.1692], ["Ga", 0.8333, 0.5, 0.1692], ["Ga", 0.0, 0.8333, 0.1692], ["Ga", 1.0, 0.3333, 0.1692], ["N", 0.0, 0.5, 0.1831], ["N", 0.1667, 0.8333, 0.1831], ["N", 0.0, 0.0, 0.1831], ["N", 0.1667, 0.3333, 0.1831], ["N", 0.3333, 0.6667, 0.1831], ["N", 0.3333, 0.1667, 0.1831], ["N", 0.5, 0.5, 0.1831], ["N", 0.6667, 0.8333, 0.1831], ["N", 0.5, 0.0, 0.1831], ["N", 0.6667, 0.3333, 0.1831], ["N", 0.8333, 0.6667, 0.1831], ["N", 0.8333, 0.1667, 0.1831], ["Ga", 0.0, 0.5, 0.2255], ["Ga", 0.1667, 0.8333, 0.2255], ["Ga", 0.0, 0.0, 0.2255], ["Ga", 0.1667, 0.3333, 0.2255], ["Ga", 0.3333, 0.6667, 0.2255], ["Ga", 0.3333, 0.1667, 0.2255], ["Ga", 0.5, 0.5, 0.2255], ["Ga", 0.6667, 0.8333, 0.2255], ["Ga", 0.5, 0.0, 0.2255], ["Ga", 0.6667, 0.3333, 0.2255], ["Ga", 0.8333, 0.6667, 0.2255], ["Ga", 0.8333, 0.1667, 0.2255], ["N", 0.1667, 0.6667, 0.2394], ["N", 0.3333, 1.0, 0.2394], ["N", 0.1667, 0.1667, 0.2394], ["N", 0.3333, 0.5, 0.2394], ["N", 0.5, 0.8333, 0.2394], ["N", 0.5, 0.3333, 0.2394], ["N", 0.6667, 0.6667, 0.2394], ["N", 0.8333, 1.0, 0.2394], ["N", 0.6667, 0.1667, 0.2394], ["N", 0.8333, 0.5, 0.2394], ["N", 0.0, 0.8333, 0.2394], ["N", 1.0, 0.3333, 0.2394], ["H", 0.3333, 1.0, 0.2616], ["H", 0.1667, 0.1667, 0.2616], ["H", 0.3333, 0.5, 0.2616], ["H", 0.5, 0.8333, 0.2616], ["H", 0.6667, 0.6667, 0.2616], ["H", 0.6667, 0.1667, 0.2616], ["H", 0.8333, 0.5, 0.2616], ["H", 0.0, 0.8333, 0.2616], ["H", 1.0, 0.3333, 0.2616], ["O", 0.4945, 0.3619, 0.789], ["O", 0.0054, 0.5195, 0.7761], ["Ti", 0.7253, 0.0269, 0.7979], ["O", 0.9289, 0.8461, 0.9075], ["N", 0.6886, 0.8677, 0.6516], ["Ti", 0.8541, 0.0281, 0.672], ["Ti", 0.0029, 0.7619, 0.8872], ["O", 0.7838, 0.3308, 0.9187], ["O", 0.766, 0.1176, 0.698], ["O", 0.0346, 0.304, 0.7472], ["Ti", 0.8061, 0.7677, 0.9389], ["N", 0.3357, 0.6705, 0.6508], ["O", 0.9698, 0.9922, 0.959], ["O", 0.6814, 0.8038, 0.8828], ["Ti", 0.9884, 0.6452, 0.67], ["Ti", 0.2851, 0.8189, 0.8474], ["Sn", 0.2538, 0.1525, 0.8965], ["Ti", 0.4291, 0.1094, 0.6725], ["O", 0.137, 0.3048, 0.9579], ["O", 0.0005, 0.0462, 0.6479], ["N", 0.1803, 0.3612, 0.6498], ["O", 0.4376, 0.5935, 0.9037], ["N", 0.1968, 0.8077, 0.7526], ["O", 0.1831, 0.51, 0.9147], ["O", 0.2998, 0.9901, 0.6976], ["O", 0.582, 0.5144, 0.8566], ["Ti", 0.6808, 0.6809, 0.6703], ["O", 0.9599, 0.004, 0.7459], ["Ti", 0.2919, 0.4592, 0.9364], ["O", 0.0115, 0.505, 0.6493], ["O", 0.2347, 0.1674, 0.854], ["O", 0.8582, 0.2097, 0.796], ["Ti", 0.1946, 0.5271, 0.671], ["O", 0.1401, 0.655, 0.694], ["Ti", 0.0571, 0.6963, 0.7843], ["O", 0.6501, 0.2947, 0.6472], ["O", 0.4481, 0.4684, 0.9614], ["O", 0.9787, 0.5027, 0.9616], ["O", 0.5416, 0.5617, 0.6479], ["O", 0.5501, 0.0227, 0.8026], ["O", 0.314, 0.1537, 0.6477], ["Ti", 0.5572, 0.7827, 0.7405], ["O", 0.693, 0.3491, 0.8343], ["Ti", 0.3896, 0.9836, 0.924], ["Ti", 0.6923, 0.4195, 0.7194], ["Ti", 0.4771, 0.3201, 0.9425], ["O", 0.4704, 0.5627, 0.7481], ["O", 0.5261, 0.0422, 0.9568], ["O", 0.1319, 0.8556, 0.8568], ["O", 0.9886, 0.7658, 0.7069], ["Ti", 0.7011, 0.1417, 0.9296], ["O", 0.2068, 0.8161, 0.9622], ["O", 0.6939, 0.5887, 0.9195], ["Ti", 0.4016, 0.2145, 0.7645], ["Ti", 0.6021, 0.5251, 0.7683], ["O", 0.848, 0.6381, 0.8669], ["O", 0.7134, 0.7546, 0.7511], ["O", 0.2336, 0.7882, 0.8082], ["Ti", 0.974, 0.1327, 0.9374], ["O", 0.4563, 0.1972, 0.912], ["O", 0.8359, 0.4418, 0.6918], ["O", 0.6899, 0.8069, 0.9588], ["O", 0.6603, 0.3815, 0.9611], ["Ti", 0.4365, 0.4908, 0.7099], ["Ti", 0.8808, 0.8298, 0.7314], ["Sn", 0.3755, 0.921, 0.7765], ["Ti", 0.913, 0.3361, 0.7664], ["O", 0.7048, 0.0663, 0.8467], ["O", 0.686, 0.9967, 0.7558], ["N", 0.3113, 0.7875, 0.9139], ["O", 0.862, 0.6736, 0.9625], ["O", 0.8282, 0.6641, 0.6514], ["O", 0.1865, 0.6403, 0.8626], ["O", 0.0009, 0.6354, 0.9153], ["Ti", 0.3184, 0.6601, 0.8888], ["O", 0.5938, 0.2109, 0.6987], ["O", 0.8019, 0.0691, 0.9107], ["O", 0.0365, 0.9477, 0.8148], ["O", 0.2192, 0.9674, 0.91], ["O", 0.3194, 0.0717, 0.7941], ["O", 0.7572, 0.527, 0.7513], ["Ti", 0.8795, 0.8079, 0.7997], ["O", 0.7586, 0.2842, 0.7434], ["O", 0.3451, 0.3422, 0.9162], ["O", 0.1048, 0.7844, 0.6476], ["N", 0.5571, 0.0283, 0.9018], ["Ti", 0.6477, 0.9542, 0.8796], ["O", 0.4503, 0.8131, 0.8633], ["Ti", 0.1749, 0.8171, 0.714], ["O", 0.4806, 0.0942, 0.75], ["Ti", 0.7583, 0.2686, 0.673], ["O", 0.5139, 0.901, 0.7131], ["O", 0.6912, 0.6169, 0.8033], ["O", 0.2868, 0.6061, 0.9623], ["Ti", 0.6382, 0.0941, 0.7286], ["O", 0.8376, 0.1811, 0.6484], ["O", 0.4434, 0.7803, 0.767], ["Ti", 0.8428, 0.4941, 0.9376], ["Ti", 0.1945, 0.2218, 0.6675], ["O", 0.9287, 0.67, 0.814], ["O", 0.2445, 0.2067, 0.7511], ["O", 0.2777, 0.5016, 0.7033], ["Ti", 0.0835, 0.1795, 0.7351], ["O", 0.9577, 0.7836, 0.7662], ["O", 0.3549, 0.1773, 0.9632], ["O", 0.0475, 0.1568, 0.6961], ["O", 0.5377, 0.6938, 0.6987], ["Sn", 0.5759, 0.1452, 0.8391], ["Ti", 0.6035, 0.619, 0.8885], ["Ti", 0.7333, 0.5313, 0.8364], ["O", 0.5123, 0.3576, 0.7354], ["Sn", 0.5004, 0.835, 0.6709], ["O", 0.6498, 0.5445, 0.6992], ["Ti", 0.2171, 0.03, 0.8312], ["Ti", 0.172, 0.6649, 0.9398], ["N", 0.3781, 0.0222, 0.8496], ["O", 0.3414, 0.3124, 0.6923], ["O", 0.8336, 0.166, 0.9605], ["O", 0.8223, 0.8725, 0.6964], ["O", 0.0779, 0.1528, 0.9074], ["O", 0.7728, 0.9011, 0.8055], ["N", 0.4804, 0.9976, 0.6522]]}, "structure_after_r2scan": {"lattice_angstrom": [[9.567, 5.524, 0.0], [-9.567, 5.524, 0.0], [0.0, 0.0, 46.061]], "sites_fractional": [["Ga", 0.0045, 0.5008, 0.6084], ["Ga", 0.1638, 0.8303, 0.6095], ["Ga", 0.001, 0.0047, 0.6079], ["Ga", 0.1704, 0.3391, 0.6092], ["Ga", 0.3361, 0.669, 0.6094], ["Ga", 0.3335, 0.1679, 0.6087], ["Ga", 0.5037, 0.507, 0.6085], ["Ga", 0.6709, 0.839, 0.6097], ["Ga", 0.5005, 0.0006, 0.6103], ["Ga", 0.6657, 0.3307, 0.6079], ["Ga", 0.8345, 0.6682, 0.6099], ["Ga", 0.8357, 0.1697, 0.6072], ["N", 0.1692, 0.6682, 0.5947], ["N", 0.3316, 0.9991, 0.5961], ["N", 0.1696, 0.1708, 0.5949], ["N", 0.337, 0.5039, 0.5946], ["N", 0.5024, 0.8359, 0.5955], ["N", 0.5006, 0.3364, 0.5958], ["N", 0.6724, 0.6725, 0.5949], ["N", 0.835, 0.0031, 0.5942], ["N", 0.6657, 0.1647, 0.5942], ["N", 0.8348, 0.5008, 0.5961], ["N", 0.9995, 0.8357, 0.5957], ["N", 0.0032, 0.3359, 0.5944], ["Ga", 0.1675, 0.667, 0.5527], ["Ga", 0.3332, 0.9995, 0.5533], ["Ga", 0.1672, 0.1676, 0.5527], ["Ga", 0.3337, 0.5007, 0.5527], ["Ga", 0.5004, 0.8338, 0.5532], ["Ga", 0.4998, 0.334, 0.553], ["Ga", 0.6679, 0.668, 0.5529], ["Ga", 0.833, 0.9999, 0.5524], ["Ga", 0.6661, 0.1656, 0.5525], ["Ga", 0.8337, 0.5005, 0.5531], ["Ga", 0.9997, 0.8335, 0.5531], ["Ga", 0.0008, 0.3338, 0.5524], ["N", 0.0, 0.5, 0.5389], ["N", 0.1667, 0.8333, 0.5389], ["N", 0.0, 0.0, 0.5389], ["N", 0.1667, 0.3333, 0.5389], ["N", 0.3333, 0.6667, 0.5389], ["N", 0.3333, 0.1667, 0.5389], ["N", 0.5, 0.5, 0.5389], ["N", 0.6667, 0.8333, 0.5389], ["N", 0.5, 0.0, 0.5389], ["N", 0.6667, 0.3333, 0.5389], ["N", 0.8333, 0.6667, 0.5389], ["N", 0.8333, 0.1667, 0.5389], ["Ga", 0.0, 0.5, 0.4964], ["Ga", 0.1667, 0.8333, 0.4964], ["Ga", 0.0, 0.0, 0.4964], ["Ga", 0.1667, 0.3333, 0.4964], ["Ga", 0.3333, 0.6667, 0.4964], ["Ga", 0.3333, 0.1667, 0.4964], ["Ga", 0.5, 0.5, 0.4964], ["Ga", 0.6667, 0.8333, 0.4964], ["Ga", 0.5, 0.0, 0.4964], ["Ga", 0.6667, 0.3333, 0.4964], ["Ga", 0.8333, 0.6667, 0.4964], ["Ga", 0.8333, 0.1667, 0.4964], ["N", 0.1667, 0.6667, 0.4825], ["N", 0.3333, 1.0, 0.4825], ["N", 0.1667, 0.1667, 0.4825], ["N", 0.3333, 0.5, 0.4825], ["N", 0.5, 0.8333, 0.4825], ["N", 0.5, 0.3333, 0.4825], ["N", 0.6667, 0.6667, 0.4825], ["N", 0.8333, 1.0, 0.4825], ["N", 0.6667, 0.1667, 0.4825], ["N", 0.8333, 0.5, 0.4825], ["N", 0.0, 0.8333, 0.4825], ["N", 1.0, 0.3333, 0.4825], ["Ga", 0.1667, 0.6667, 0.44], ["Ga", 0.3333, 1.0, 0.44], ["Ga", 0.1667, 0.1667, 0.44], ["Ga", 0.3333, 0.5, 0.44], ["Ga", 0.5, 0.8333, 0.44], ["Ga", 0.5, 0.3333, 0.44], ["Ga", 0.6667, 0.6667, 0.44], ["Ga", 0.8333, 1.0, 0.44], ["Ga", 0.6667, 0.1667, 0.44], ["Ga", 0.8333, 0.5, 0.44], ["Ga", 0.0, 0.8333, 0.44], ["Ga", 1.0, 0.3333, 0.44], ["N", 0.0, 0.5, 0.4261], ["N", 0.1667, 0.8333, 0.4261], ["N", 0.0, 0.0, 0.4261], ["N", 0.1667, 0.3333, 0.4261], ["N", 0.3333, 0.6667, 0.4261], ["N", 0.3333, 0.1667, 0.4261], ["N", 0.5, 0.5, 0.4261], ["N", 0.6667, 0.8333, 0.4261], ["N", 0.5, 0.0, 0.4261], ["N", 0.6667, 0.3333, 0.4261], ["N", 0.8333, 0.6667, 0.4261], ["N", 0.8333, 0.1667, 0.4261], ["Ga", 0.0, 0.5, 0.3836], ["Ga", 0.1667, 0.8333, 0.3836], ["Ga", 0.0, 0.0, 0.3836], ["Ga", 0.1667, 0.3333, 0.3836], ["Ga", 0.3333, 0.6667, 0.3836], ["Ga", 0.3333, 0.1667, 0.3836], ["Ga", 0.5, 0.5, 0.3836], ["Ga", 0.6667, 0.8333, 0.3836], ["Ga", 0.5, 0.0, 0.3836], ["Ga", 0.6667, 0.3333, 0.3836], ["Ga", 0.8333, 0.6667, 0.3836], ["Ga", 0.8333, 0.1667, 0.3836], ["N", 0.1667, 0.6667, 0.3697], ["N", 0.3333, 1.0, 0.3697], ["N", 0.1667, 0.1667, 0.3697], ["N", 0.3333, 0.5, 0.3697], ["N", 0.5, 0.8333, 0.3697], ["N", 0.5, 0.3333, 0.3697], ["N", 0.6667, 0.6667, 0.3697], ["N", 0.8333, 1.0, 0.3697], ["N", 0.6667, 0.1667, 0.3697], ["N", 0.8333, 0.5, 0.3697], ["N", 0.0, 0.8333, 0.3697], ["N", 1.0, 0.3333, 0.3697], ["H", 0.3333, 1.0, 0.3476], ["H", 0.1667, 0.1667, 0.3476], ["H", 0.3333, 0.5, 0.3476], ["H", 0.5, 0.8333, 0.3476], ["H", 0.6667, 0.6667, 0.3476], ["H", 0.6667, 0.1667, 0.3476], ["H", 0.8333, 0.5, 0.3476], ["H", 0.0, 0.8333, 0.3476], ["H", 1.0, 0.3333, 0.3476], ["Ga", 0.9963, 0.4969, 0.0018], ["Ga", 0.1728, 0.8319, 0.9991], ["Ga", 0.9961, 0.9975, 0.9995], ["Ga", 0.1623, 0.3289, 0.9995], ["Ga", 0.3297, 0.6602, 0.0003], ["Ga", 0.331, 0.1643, 0.0034], ["Ga", 0.4942, 0.4961, 0.0007], ["Ga", 0.6675, 0.829, 0.9978], ["Ga", 0.5012, 0.0035, 0.9985], ["Ga", 0.6638, 0.3361, 0.0016], ["Ga", 0.8335, 0.665, 0.0007], ["Ga", 0.8312, 0.1653, 0.0013], ["N", 0.1648, 0.6636, 0.0144], ["N", 0.3345, 0.9976, 0.0144], ["N", 0.1619, 0.1632, 0.014], ["N", 0.3281, 0.4943, 0.0148], ["N", 0.4999, 0.8321, 0.0114], ["N", 0.4976, 0.3329, 0.0156], ["N", 0.6643, 0.6625, 0.0136], ["N", 0.8293, 0.9961, 0.014], ["N", 0.6657, 0.1688, 0.014], ["N", 0.8319, 0.4995, 0.0151], ["N", 0.0041, 0.8339, 0.0126], ["N", 0.999, 0.3317, 0.0143], ["Ga", 0.1667, 0.6666, 0.0564], ["Ga", 0.3337, 0.999, 0.0565], ["Ga", 0.1654, 0.1664, 0.0564], ["Ga", 0.3324, 0.4989, 0.0566], ["Ga", 0.5005, 0.8335, 0.0551], ["Ga", 0.5002, 0.334, 0.0572], ["Ga", 0.6662, 0.6663, 0.056], ["Ga", 0.8325, 0.9989, 0.0561], ["Ga", 0.6662, 0.1668, 0.0563], ["Ga", 0.8331, 0.5001, 0.057], ["Ga", 0.0013, 0.8339, 0.0557], ["Ga", 0.0004, 0.3333, 0.0565], ["N", 0.0, 0.5, 0.0703], ["N", 0.1667, 0.8333, 0.0703], ["N", 0.0, 0.0, 0.0703], ["N", 0.1667, 0.3333, 0.0703], ["N", 0.3333, 0.6667, 0.0703], ["N", 0.3333, 0.1667, 0.0703], ["N", 0.5, 0.5, 0.0703], ["N", 0.6667, 0.8333, 0.0703], ["N", 0.5, 0.0, 0.0703], ["N", 0.6667, 0.3333, 0.0703], ["N", 0.8333, 0.6667, 0.0703], ["N", 0.8333, 0.1667, 0.0703], ["Ga", 0.0, 0.5, 0.1128], ["Ga", 0.1667, 0.8333, 0.1128], ["Ga", 0.0, 0.0, 0.1128], ["Ga", 0.1667, 0.3333, 0.1128], ["Ga", 0.3333, 0.6667, 0.1128], ["Ga", 0.3333, 0.1667, 0.1128], ["Ga", 0.5, 0.5, 0.1128], ["Ga", 0.6667, 0.8333, 0.1128], ["Ga", 0.5, 0.0, 0.1128], ["Ga", 0.6667, 0.3333, 0.1128], ["Ga", 0.8333, 0.6667, 0.1128], ["Ga", 0.8333, 0.1667, 0.1128], ["N", 0.1667, 0.6667, 0.1267], ["N", 0.3333, 1.0, 0.1267], ["N", 0.1667, 0.1667, 0.1267], ["N", 0.3333, 0.5, 0.1267], ["N", 0.5, 0.8333, 0.1267], ["N", 0.5, 0.3333, 0.1267], ["N", 0.6667, 0.6667, 0.1267], ["N", 0.8333, 1.0, 0.1267], ["N", 0.6667, 0.1667, 0.1267], ["N", 0.8333, 0.5, 0.1267], ["N", 0.0, 0.8333, 0.1267], ["N", 1.0, 0.3333, 0.1267], ["Ga", 0.1667, 0.6667, 0.1692], ["Ga", 0.3333, 1.0, 0.1692], ["Ga", 0.1667, 0.1667, 0.1692], ["Ga", 0.3333, 0.5, 0.1692], ["Ga", 0.5, 0.8333, 0.1692], ["Ga", 0.5, 0.3333, 0.1692], ["Ga", 0.6667, 0.6667, 0.1692], ["Ga", 0.8333, 1.0, 0.1692], ["Ga", 0.6667, 0.1667, 0.1692], ["Ga", 0.8333, 0.5, 0.1692], ["Ga", 0.0, 0.8333, 0.1692], ["Ga", 1.0, 0.3333, 0.1692], ["N", 0.0, 0.5, 0.1831], ["N", 0.1667, 0.8333, 0.1831], ["N", 0.0, 0.0, 0.1831], ["N", 0.1667, 0.3333, 0.1831], ["N", 0.3333, 0.6667, 0.1831], ["N", 0.3333, 0.1667, 0.1831], ["N", 0.5, 0.5, 0.1831], ["N", 0.6667, 0.8333, 0.1831], ["N", 0.5, 0.0, 0.1831], ["N", 0.6667, 0.3333, 0.1831], ["N", 0.8333, 0.6667, 0.1831], ["N", 0.8333, 0.1667, 0.1831], ["Ga", 0.0, 0.5, 0.2255], ["Ga", 0.1667, 0.8333, 0.2255], ["Ga", 0.0, 0.0, 0.2255], ["Ga", 0.1667, 0.3333, 0.2255], ["Ga", 0.3333, 0.6667, 0.2255], ["Ga", 0.3333, 0.1667, 0.2255], ["Ga", 0.5, 0.5, 0.2255], ["Ga", 0.6667, 0.8333, 0.2255], ["Ga", 0.5, 0.0, 0.2255], ["Ga", 0.6667, 0.3333, 0.2255], ["Ga", 0.8333, 0.6667, 0.2255], ["Ga", 0.8333, 0.1667, 0.2255], ["N", 0.1667, 0.6667, 0.2394], ["N", 0.3333, 1.0, 0.2394], ["N", 0.1667, 0.1667, 0.2394], ["N", 0.3333, 0.5, 0.2394], ["N", 0.5, 0.8333, 0.2394], ["N", 0.5, 0.3333, 0.2394], ["N", 0.6667, 0.6667, 0.2394], ["N", 0.8333, 1.0, 0.2394], ["N", 0.6667, 0.1667, 0.2394], ["N", 0.8333, 0.5, 0.2394], ["N", 0.0, 0.8333, 0.2394], ["N", 1.0, 0.3333, 0.2394], ["H", 0.3333, 1.0, 0.2616], ["H", 0.1667, 0.1667, 0.2616], ["H", 0.3333, 0.5, 0.2616], ["H", 0.5, 0.8333, 0.2616], ["H", 0.6667, 0.6667, 0.2616], ["H", 0.6667, 0.1667, 0.2616], ["H", 0.8333, 0.5, 0.2616], ["H", 0.0, 0.8333, 0.2616], ["H", 1.0, 0.3333, 0.2616], ["O", 0.5187, 0.3642, 0.7889], ["O", 0.0142, 0.5103, 0.7742], ["Ti", 0.7449, 0.0202, 0.791], ["O", 0.9348, 0.8388, 0.9086], ["N", 0.687, 0.8539, 0.6514], ["Ti", 0.8558, 0.0233, 0.6734], ["Ti", 0.0217, 0.7647, 0.8894], ["O", 0.7761, 0.3229, 0.9197], ["O", 0.7563, 0.1018, 0.695], ["O", 0.0564, 0.3012, 0.7438], ["Ti", 0.7872, 0.7564, 0.9351], ["N", 0.3372, 0.6663, 0.6506], ["O", 0.973, 0.9997, 0.9595], ["O", 0.6854, 0.7856, 0.8945], ["Ti", 0.9921, 0.6395, 0.6698], ["Ti", 0.2979, 0.8099, 0.8482], ["Sn", 0.2481, 0.1424, 0.8983], ["Ti", 0.4305, 0.0992, 0.6721], ["O", 0.1387, 0.3044, 0.9585], ["O", 0.0049, 0.0405, 0.6474], ["N", 0.1842, 0.3546, 0.6502], ["O", 0.4262, 0.5716, 0.9037], ["N", 0.2118, 0.8028, 0.7529], ["O", 0.1771, 0.502, 0.916], ["O", 0.304, 0.9816, 0.6978], ["O", 0.6018, 0.5205, 0.8555], ["Ti", 0.6791, 0.6734, 0.6695], ["O", 0.0085, 0.0072, 0.74], ["Ti", 0.2932, 0.4525, 0.9375], ["O", 0.0155, 0.5011, 0.649], ["O", 0.2504, 0.1564, 0.8556], ["O", 0.8758, 0.2035, 0.7929], ["Ti", 0.2006, 0.5234, 0.6714], ["O", 0.1411, 0.6433, 0.6943], ["Ti", 0.0708, 0.6871, 0.7843], ["O", 0.6451, 0.2849, 0.6468], ["O", 0.4468, 0.4612, 0.9616], ["O", 0.9779, 0.5038, 0.9618], ["O", 0.5412, 0.5523, 0.6473], ["O", 0.5798, 0.0215, 0.802], ["O", 0.3208, 0.1595, 0.6498], ["Ti", 0.5715, 0.7782, 0.7393], ["O", 0.7117, 0.3457, 0.8355], ["Ti", 0.3747, 0.9636, 0.9269], ["Ti", 0.6865, 0.4059, 0.7178], ["Ti", 0.4743, 0.3077, 0.9432], ["O", 0.4816, 0.5552, 0.748], ["O", 0.5252, 0.0407, 0.9588], ["O", 0.1508, 0.8455, 0.8573], ["O", 0.9976, 0.7584, 0.7066], ["Ti", 0.6932, 0.1329, 0.9318], ["O", 0.2264, 0.8212, 0.9609], ["O", 0.6854, 0.5626, 0.9186], ["Ti", 0.4131, 0.2137, 0.7661], ["Ti", 0.6232, 0.5314, 0.7698], ["O", 0.8716, 0.6378, 0.867], ["O", 0.7271, 0.753, 0.7501], ["O", 0.2497, 0.7799, 0.8082], ["Ti", 0.9714, 0.1328, 0.9378], ["O", 0.4473, 0.1788, 0.9137], ["O", 0.8326, 0.4313, 0.6906], ["O", 0.6881, 0.804, 0.9587], ["O", 0.6563, 0.3735, 0.962], ["Ti", 0.4398, 0.4787, 0.7119], ["Ti", 0.9004, 0.8306, 0.7301], ["Sn", 0.3905, 0.9144, 0.7776], ["Ti", 0.9313, 0.3288, 0.7632], ["O", 0.7119, 0.0599, 0.8545], ["O", 0.7066, 0.9895, 0.7512], ["N", 0.2903, 0.7736, 0.9105], ["O", 0.8484, 0.667, 0.9606], ["O", 0.8299, 0.6582, 0.6516], ["O", 0.2017, 0.6165, 0.8582], ["O", 0.9983, 0.6262, 0.916], ["Ti", 0.3101, 0.6396, 0.8883], ["O", 0.5935, 0.1995, 0.6982], ["O", 0.7974, 0.0604, 0.9139], ["O", 0.0592, 0.9397, 0.8156], ["O", 0.2083, 0.9546, 0.9105], ["O", 0.3409, 0.0665, 0.7949], ["O", 0.7578, 0.5153, 0.7497], ["Ti", 0.8996, 0.8058, 0.7999], ["O", 0.7711, 0.2723, 0.7415], ["O", 0.3446, 0.3313, 0.9172], ["O", 0.1088, 0.7801, 0.6479], ["N", 0.5466, 0.0047, 0.9064], ["Ti", 0.6418, 0.9375, 0.8846], ["O", 0.4607, 0.7967, 0.8667], ["Ti", 0.1849, 0.8084, 0.7144], ["O", 0.4931, 0.0848, 0.7504], ["Ti", 0.7577, 0.2581, 0.6714], ["O", 0.5136, 0.8887, 0.713], ["O", 0.7134, 0.6204, 0.8037], ["O", 0.2921, 0.6051, 0.9619], ["Ti", 0.6392, 0.0888, 0.7277], ["O", 0.8411, 0.1783, 0.6472], ["O", 0.4674, 0.782, 0.7678], ["Ti", 0.8353, 0.4881, 0.9374], ["Ti", 0.1734, 0.2025, 0.6672], ["O", 0.9462, 0.6611, 0.814], ["O", 0.2557, 0.2153, 0.7595], ["O", 0.292, 0.5068, 0.7026], ["Ti", 0.1275, 0.1944, 0.7312], ["O", 0.9675, 0.7753, 0.7663], ["O", 0.3482, 0.1682, 0.9641], ["O", 0.0232, 0.148, 0.6942], ["O", 0.5454, 0.6847, 0.6989], ["Sn", 0.6004, 0.1404, 0.8386], ["Ti", 0.5945, 0.5989, 0.8893], ["Ti", 0.7576, 0.5319, 0.8376], ["O", 0.5041, 0.3335, 0.7328], ["Sn", 0.5041, 0.8273, 0.6708], ["O", 0.6354, 0.5212, 0.6977], ["Ti", 0.2374, 0.0224, 0.8321], ["Ti", 0.1675, 0.6523, 0.9389], ["N", 0.4007, 0.0099, 0.8478], ["O", 0.2809, 0.2735, 0.7024], ["O", 0.8348, 0.1695, 0.9616], ["O", 0.827, 0.866, 0.696], ["O", 0.0752, 0.1497, 0.9071], ["O", 0.7984, 0.9038, 0.8033], ["N", 0.4839, 0.9903, 0.652]]}, "definitions": "The barrier for holes is the channel's valence edge less the insulator's, and that for electrons is the insulator's conduction edge less the channel's. By our own rule, the glass's valence edge passes over one filled level for every 20 anions, which in oxides usually puts it 0.2 to 0.7 eV under the highest, and with nitrogen can put it further. Its conduction edge passes over up to as many empty levels that are spread over fewer than ten atoms.", "run_times": ["r²SCAN and HSE06 on the channel's crystal (4 atoms): 11 s on 16 vCPUs (Intel Xeon).", "melt, quench and vibrations of the glass with PET-MAD, 6 runs (107 atoms): 1,695 to 3,002 s each on 4 vCPUs (AMD EPYC).", "r²SCAN relaxation of the glass in the DFT code, 6 runs (107 atoms): 358 to 1,811 s each on 16 vCPUs (Intel Xeon).", "levels of the glass in the DFT code, once with HSE06 and twice with dielectric-dependent PBE0, 6 runs (107 atoms): 450 to 1,489 s each on 16 vCPUs (Intel Xeon).", "melt and quench of the insulator on the channel with PET-MAD, 10 runs (290 atoms): 1,040 to 1,725 s each on 16 vCPUs (AMD EPYC).", "r²SCAN relaxation of the stack in the DFT code, 10 runs (380 atoms): 795 to 1,694 s each on 16 vCPUs (Intel Xeon)."]}